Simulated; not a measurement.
{"formula": "YRu4P2", "space_group": "P4_2/mnm", "property": "Mössbauer parameters", "of": {"nucleus": "99Ru"}, "method": {"name": "r²SCAN", "program": "dft", "known_error": "In our tests its isomer shifts missed 11 measured ones by 0.06 mm/s on average, of a range of 1.9."}, "notes": ["The parameters are for atoms at rest. Velocities are for the γ ray of 89.4 keV. The coupling is eQVzz, for the excited level's tabulated quadrupole moment Q of +231 mb (Stone, IAEA, INDC(NDS)-0833, 2021).", "The isomer shift is against Ru metal, from the density at the nucleus by a straight line that is fitted to the measured shifts of 11 sites. Four of those are complex ions, which we calculated in salts of our own choice. We haven't compared this nucleus's calculated couplings with measured ones."], "structure": {"cell": {"a": 7.444, "c": 3.758}, "sites": [["Y", "2a", 0, 0, 0], ["Ru", "8i", 0.1642, 0.5727, 0], ["P", "4f", 0.2749, 0.2749, 0]], "relaxed_in": "r²SCAN", "starting_structure": "a calculated one from the Alexandria database"}, "values": {"sites": {"Ru": {"isomer_shift_mm_per_s": -0.27, "quadrupole_coupling_mm_per_s": -0.3, "Vzz_1e21_V_per_m2": -3.94, "asymmetry": 0.29, "Vzz_axis": "at right angles to c"}}}, "ground_state": {"method": "r²SCAN", "program": "dft", "energy_above_hull_meV_per_atom": 79, "magnetic_order": "none"}, "notes_on_the_results": {"notes": ["By Löwdin's projections, Ru's d orbitals hold 7.36 electrons, and dxy + dx²−y² − (dxz + dyz)/2 − dz² is −0.01, with z along the axis of Vzz. These counts move charge from anions to cations, so they compare only between sites with like neighbours, and to about 0.03 electron. A positive imbalance makes Vzz more positive, but uneven p orbitals, which aren't counted, often outweigh it."]}, "run_times": {"this_property": ["r²SCAN single point with electric field gradients (14 atoms, 882 k-points): 9 s on 16 vCPUs (AMD EPYC).", "r²SCAN single point with electric field gradients (14 atoms, 448 k-points): 44 s on 4 vCPUs (Intel Xeon).", "r²SCAN single point (14 atoms, 448 k-points): 60 s on 4 vCPUs (Intel Xeon).", "Together these used 9.3 vCPU-minutes."]}}